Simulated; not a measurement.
{"formula": "AgAu7Ga2Sn2", "space_group": "I4/mmm", "property": "relaxed structure and formation energy", "method": {"name": "r²SCAN", "program": "dft", "known_error": "On alloys and other crystals with few anions or none in our tests, it missed measured formation enthalpies by 0.05 eV per atom and volumes by 1.5% on average. Its competing phases and elements may have used any of our builds. Put on one zero, their energies agreed within 0.13 meV per atom in nine of ten, but about one magnetic run in fifty ended in another state."}, "notes": ["The values with spin–orbit coupling rest on a further run, with no atom moved. All the others leave it out.", "The hull is built from a list of measured and predicted phases of these elements, in the same method. Most of those were relaxed by a learned potential and then loosely by DFT, which in a few left the potential's cell as it was.", "In our tests the cohesive energies of 22 transition metals missed by 0.4 eV per atom on average, and a compound carries its elements' errors in proportion.", "The states at the Fermi level are averaged over about 0.1 eV.", "A label such as Au1 counts that element's sites, in the structure's order.", "The formation energy is relative to fcc Ag, fcc Au, α-Ga and grey Sn.", "Our list of phases has no other structure of this formula, so none was compared.", "r²SCAN puts grey tin, the reference for Sn, about 0.1 eV per atom too far below white tin, the metal (against the real difference in Mehl et al., arXiv:2010.07168). So a metal's formation energy can be about 0.1 eV too high for each Sn atom, as our fit to measured intermetallics also finds, with a wide scatter. That changes its energy above the hull only where elemental Sn is a competing phase."], "structure": {"cell": {"a": 3.961, "c": 32.456}, "sites": [["Ag", "2a", 0, 0, 0], ["Au", "2b", 0, 0, 0.5], ["Au", "4e", 0, 0, 0.301], ["Au", "8g", 0, 0.5, 0.0694], ["Ga", "4e", 0, 0, 0.3775], ["Sn", "4e", 0, 0, 0.2138]], "relaxed_in": "r²SCAN", "before_relaxation": {"source": "a calculated one from the Alexandria database", "space_group": "C2/m", "cell": {"a": 5.801, "b": 5.848, "c": 14.817, "beta": 90.98}, "sites": [["Ag", "2a", 0, 0, 0], ["Au", "2b", 0, 0.5, 0], ["Au", "4i", 0.3389, 0, 0.5772], ["Au", "8j", 0.2434, 0.251, 0.8542], ["Ga", "4i", 0.4841, 0, 0.742], ["Sn", "4i", 0.1469, 0, 0.3978]]}}, "values": {"formation_energy_eV_per_atom": -0.071, "energy_above_hull_meV_per_atom": 67, "cohesive_energy_eV_per_atom": 3.32, "band_gap_eV": 0.0, "states_at_fermi_level_per_eV_per_atom": 0.31, "unenhanced_sommerfeld_coefficient_mJ_per_K2_per_mol_of_atoms": 0.74, "density_g_per_cm3": 12.16, "volume_Å3_per_atom": 21.21, "magnetic_order": "none", "formation_energy_with_spin_orbit_eV_per_atom": -0.079, "band_gap_with_spin_orbit_eV": 0.0, "states_at_fermi_level_with_spin_orbit_per_eV_per_atom": 0.31, "dimensions_of_bonding": 3, "is_polar": false, "nearest_neighbours_Å": {"Au–Ga": 2.48, "Ag–Au": 2.8, "Au–Sn": 2.83}, "neighbours": {"Ag": "12 Au (4 at 2.80 and 8 at 3.00 Å) [cuboctahedron]", "Au1": "4 Ag at 2.80 Å and 8 Au at 3.00 Å [cuboctahedron]", "Au2": "1 Ga at 2.48 Å and 5 Sn (1 at 2.83 and 4 at 2.84 Å)", "Au3": "2 Ga at 2.62 Å, 6 Au (4 at 2.80 and 2 at 3.00 Å) and 2 Ag at 3.00 Å", "Ga": "5 Au (1 at 2.48 and 4 at 2.62 Å)", "Sn": "5 Au (1 at 2.83 and 4 at 2.84 Å) [square pyramid]"}, "shortest_distances_of_other_pairs_Å": {"Sn–Sn": 3.65, "Ag–Ag": 3.96, "Ga–Ga": 3.96}, "lowest_mixture_of_other_formulas": [{"formula": "Au3Ga2", "space_group": "Pnma", "share_of_atoms": 0.417, "formation_energy_eV_per_atom": -0.187, "structure_is_from": "Alexandria"}, {"formula": "AuSn", "space_group": "P6_3/mmc", "share_of_atoms": 0.333, "formation_energy_eV_per_atom": -0.13, "structure_is_from": "the Materials Project"}, {"formula": "Ag2Au3", "space_group": "P4/m", "share_of_atoms": 0.139, "formation_energy_eV_per_atom": -0.071, "structure_is_from": "OQMD"}, {"formula": "AgAu3", "space_group": "Pm-3m", "share_of_atoms": 0.111, "formation_energy_eV_per_atom": -0.06, "structure_is_from": "the Materials Project"}], "energy_above_that_mixture_meV_per_atom": 67}, "notes_on_the_results": {"notes": ["DFT reaches this structure both by itself and after a learned potential has taken the relaxation's first steps. No distortion of lower symmetry was looked for, except any that an order of spins or orbitals brings, so the crystal may be unstable against one.", "The crystal's relaxation began in space group C2/m with 12 atoms in the primitive cell, and ended within 0.03 Å of the higher symmetry of space group I4/mmm.", "No lower state came from starting with parallel spins."]}, "run_times": {"relaxation_and_ground_state": ["The learned potential PET-MAD, first guess at the structure, which DFT may not use (12 atoms): 14 s on 4 vCPUs (AMD EPYC).", "r²SCAN single point, 3 runs (12 atoms): from 22 s (32 k-points, spin-polarised) to 46 s (48 k-points, spin-polarised) on 4 vCPUs (Intel Xeon), summing to 1.7 min.", "r²SCAN single point, 2 runs (12 atoms, 162 k-points, spin-polarised, light settings): 18 to 19 s each on 16 vCPUs (Intel Xeon).", "r²SCAN relaxation, 5 runs (12 atoms): from 12 s (75 k-points, 3 steps) to 37 s (192 k-points, 4 steps) on 16 vCPUs (Intel Xeon), summing to 2.2 min.", "r²SCAN single point with band energies (12 atoms, 192 k-points, bands at 261 k-points): 26 s on 16 vCPUs (Intel Xeon).", "r²SCAN single point with density of states (12 atoms, 90 k-points, 720-point k-mesh for the density of states): 35 s on 16 vCPUs (Intel Xeon).", "r²SCAN+SOC single point with density of states (12 atoms, 90 k-points, 720-point k-mesh for the density of states): 96 s on 16 vCPUs (Intel Xeon).", "Together these used 94 vCPU-minutes."]}}